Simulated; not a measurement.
{"formula": "CdZn3Se4", "space_group": "Amm2", "property": "Seebeck coefficient against doping and temperature", "of": {"carriers": "holes"}, "method": {"name": "Boltzmann equation at a constant relaxation time, on HSE06's bands with spin–orbit coupling, as our own script fitted them to its levels and r²SCAN's", "program": "The DFT code and BoltzTraP2 26.3.1"}, "notes": ["BoltzTraP2 interpolated the bands from 173 k-points that symmetry leaves distinct, and misses further points near the edges by about 1 meV.", "Each mass is that of one parabolic band with as many holes and the same conductivity or Seebeck coefficient.", "The values without an axis are for grains of all orientations side by side.", "While one sign of carrier conducts, the coefficient depends on how the relaxation time changes with energy, and not on its length. The second set of values has scattering in proportion to the density of states, which in doped crystals missed measurements by more, nearly always falling short, and sometimes had the wrong sign.", "Doping only moves the Fermi level in the static crystal's bands, which is crude at 10²¹ per cm³. Phonon drag and polarons are left out, and whether the crystal can be so doped or so heated isn't calculated.", "The remaining notes are on the crystal's structure and ground state.", "The gap in r²SCAN+rVV10 is typically 20 to 30% too narrow, by our tests."], "caution": "Some of these results are doubtful; see the notes after them.", "values": {"net_doping_per_cm3": [1e+18, 1e+19, 1e+20, 1e+21], "seebeck_coefficient_microvolt_per_K": {"300 K": [460, 272, 129, 44], "600 K": [592, 396, 215, 84], "900 K": [663, 466, 275, 120]}, "seebeck_coefficient_with_scattering_by_density_of_states_microvolt_per_K": {"300 K": [357, 175, 64, 13], "600 K": [490, 296, 132, 35], "900 K": [566, 369, 187, 59]}, "seebeck_coefficient_by_axis_microvolt_per_K": {"a": {"300 K": [436, 248, 114, 44], "600 K": [572, 377, 203, 83], "900 K": [650, 454, 266, 118]}, "b": {"300 K": [506, 317, 152, 45], "600 K": [621, 424, 234, 87], "900 K": [681, 483, 289, 125]}, "c": {"300 K": [481, 292, 134, 42], "600 K": [599, 403, 218, 83], "900 K": [666, 468, 276, 120]}}, "conductivity_over_relaxation_time_1e18_per_ohm_m_s": {"300 K": [0.044, 0.43, 3.7, 30], "600 K": [0.037, 0.36, 3.5, 29], "900 K": [0.033, 0.33, 3.2, 28]}, "conductivity_over_relaxation_time_by_axis_1e18_per_ohm_m_s": {"a": {"300 K": [0.074, 0.69, 4.9, 36], "600 K": [0.051, 0.5, 4.5, 35], "900 K": [0.042, 0.42, 4.0, 33]}, "b": {"300 K": [0.022, 0.23, 2.6, 26], "600 K": [0.025, 0.26, 2.6, 25], "900 K": [0.026, 0.26, 2.6, 24]}, "c": {"300 K": [0.036, 0.36, 3.5, 28], "600 K": [0.034, 0.34, 3.3, 27], "900 K": [0.031, 0.31, 3.0, 26]}}, "fermi_level_below_the_valence_band_top_eV": {"300 K": [-0.07, 0.0, 0.09, 0.29], "600 K": [-0.21, -0.09, 0.05, 0.28], "900 K": [-0.38, -0.2, -0.01, 0.26]}, "conductivity_mass_in_electron_masses": {"300 K": [0.64, 0.66, 0.77, 0.94], "600 K": [0.77, 0.78, 0.82, 0.97], "900 K": [0.85, 0.86, 0.88, 1.0]}, "seebeck_mass_in_electron_masses": {"300 K": [0.77, 0.82, 1.1, 1.5], "600 K": [1.1, 1.1, 1.2, 1.5], "900 K": [1.2, 1.2, 1.3, 1.5]}, "highest_power_factor_over_relaxation_time_1e10_W_per_m_K2_s": {"300 K": 6.5, "600 K": 21, "900 K": 40}, "doping_at_that_power_factor_per_cm3": {"300 K": 2e+20, "600 K": 6e+20, "900 K": 1e+21}, "seebeck_coefficient_at_that_power_factor_microvolt_per_K": {"300 K": 93, "600 K": 106, "900 K": 120}, "with_a_coefficient_of_at_least_100_microvolt_per_K": {"highest_power_factor_over_relaxation_time_1e10_W_per_m_K2_s": {"300 K": 6.5}, "doping_at_that_power_factor_per_cm3": {"300 K": 2e+20}, "seebeck_coefficient_at_that_power_factor_microvolt_per_K": {"300 K": 101}}, "gap_of_these_bands_eV": 1.94}, "structure": {"cell": {"a": 4.057, "b": 8.147, "c": 11.548}, "sites": [["Cd", "2a", 0, 0, 0], ["Zn", "2a", 0, 0, 0.4969], ["Zn", "4e", 0.5, 0.2486, 0.2477], ["Se", "2b", 0.5, 0, 0.3722], ["Se", "2b", 0.5, 0, 0.8606], ["Se", "4d", 0, 0.2381, 0.6284]], "relaxed_in": "r²SCAN+rVV10", "starting_structure": "a calculated one from the Materials Project"}, "ground_state": {"method": "r²SCAN+rVV10", "program": "dft", "energy_above_hull_meV_per_atom": 19, "magnetic_order": "none"}, "notes_on_the_results": {"notes": ["The bands are r²SCAN's, corrected by a fit to HSE06's own levels at 42 k-points. Near the edges the fit misses a point that is left out of it by about 2 meV, on average.", "The bands have a gap of 1.94 eV, against a gap of 1.41 eV in r²SCAN with spin–orbit coupling.", "Within 0.3 eV of their top, the valence bands have maxima at Γ (one valley) and at Γ (one valley, with one spin, 0.07 eV lower). Where the coupling parts the spins, a valley that is named for a point may lie beside it.", "The highest power factor is sought among the dopings of 10¹⁷ to 10²¹ per cm³ that give the coefficient the carriers' own sign, and leave the Fermi level within 0.5 eV of the gap. At 900 K it is still rising at one of those limits. At 300 K its coefficient is under 100 μV/K in size, so the carriers' own conduction of heat would leave a poor thermoelectric.", "The remaining notes are on the crystal's structure and ground state.", "Another structure of this formula, one from the Materials Project in space group P-43m, lies 6 meV per atom below the crystal."], "on_the_method": {"known_error": "In our only tests with gaps over 1 eV in r²SCAN, on three oxides and TiCoSb, whose gaps reach 2.2 eV, it fell short of all 14 measured coefficients, typically by a third."}}, "run_times": {"this_property": ["r²SCAN single point, 2 runs (8 atoms): 9 s (54 k-points) and 20 s (224 k-points) on 4 vCPUs (AMD EPYC).", "r²SCAN single point with band energies, 2 runs (8 atoms, 54 k-points): 8 s (bands at 4 k-points) and 14 s (bands at 76 k-points) on 4 vCPUs (AMD EPYC).", "r²SCAN+SOC single point with band energies, 4 runs (8 atoms, 54 k-points): from 10 s (bands at 21 k-points) to 39 s (bands at 89 k-points) on 16 vCPUs (AMD EPYC), summing to 1.7 min.", "r²SCAN+SOC single point with band energies, 2 runs (8 atoms, 54 k-points): 17 s (bands at 4 k-points) and 21 s (bands at 8 k-points) on 4 vCPUs (AMD EPYC).", "Gaussian-process model of a hybrid's correction to the bands, 3 runs: 1 to 2 s each on 4 vCPUs (Intel Xeon), summing to 4 s.", "HSE06+SOC single point with band energies, 2 runs (8 atoms, 16 k-points, light settings): 2.6 min (bands at 15 k-points) and 3.6 min (bands at 19 k-points) on 16 vCPUs (AMD EPYC).", "BoltzTraP2, band interpolation and Boltzmann transport (8 atoms, 12 bands, 173 irreducible k-points): 11 s on 4 vCPUs (Intel Xeon).", "BoltzTraP2, band interpolation and search for valleys (8 atoms, 12 bands, 173 irreducible k-points): 9 s on 4 vCPUs (Intel Xeon).", "Together these used 2.2 vCPU-hours."]}}